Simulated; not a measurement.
{"formula": "Li3RhH6", "space_group": "Pnma", "property": "spin–orbit splittings at the band edges", "method": {"name": "r²SCAN with spin–orbit coupling", "program": "dft", "known_error": "In our tests on 11 semiconductors with no atom heavier than tellurium, r²SCAN's split-off energies were typically 5% under the measured ones (in Carrier and Wei, arXiv:cond-mat/0403409), while its gaps are usually too narrow, and its spin splittings have had only one test against measurement (Sakano et al., arXiv:1205.3005)."}, "notes": ["The bands, and so the gap, were made self-consistent with spin–orbit coupling, with no atom moved.", "The crystal has an inversion, which with time reversal keeps every level twofold, so no band's spins are split.", "Coordinates of k are in the reciprocal axes of the conventional cell.", "The remaining notes are on the crystal's structure and ground state.", "The gap in r²SCAN is typically 20 to 30% too narrow, by our tests."], "values": {"r²SCAN_gap_without_the_coupling_eV": 2.88, "r²SCAN_gap_with_the_coupling_eV": 2.87, "valence_top_at": "Γ", "conduction_bottom_at": "near k = (0, 0.42, 0)", "valence_spin_splitting_meV": 0, "valence_spin_splitting_coefficient_α_eV_Å": 0, "conduction_spin_splitting_meV": 0, "conduction_spin_splitting_coefficient_α_eV_Å": 0}, "structure": {"cell": {"a": 8.43, "b": 4.729, "c": 8.467}, "sites": [["Li", "4c", 0.0427, 0.25, 0.1299], ["Li", "4c", 0.2236, 0.25, 0.7479], ["Li", "4c", 0.3995, 0.25, 0.0229], ["Rh", "4c", 0.2258, 0.25, 0.3967], ["H", "4c", 0.1171, 0.25, 0.5578], ["H", "4c", 0.3286, 0.25, 0.2345], ["H", "8d", 0.106, 0.0079, 0.3244], ["H", "8d", 0.1546, 0.5037, 0.9665]], "relaxed_in": "r²SCAN", "starting_structure": "a calculated one from the Materials Project"}, "ground_state": {"method": "r²SCAN", "program": "dft", "energy_above_hull_meV_per_atom": 0, "magnetic_order": "none"}, "notes_on_the_results": {"notes": ["Without the coupling, neither edge is a threefold level that lies clear of the other bands, so no split-off energy is given."]}, "run_times": {"this_property": ["r²SCAN+SOC single point with band energies (40 atoms, 24 k-points, with a search for the band edges over many further k-points): 11 s on 16 vCPUs (AMD EPYC)."]}}